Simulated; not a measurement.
{"formula": "Sr2(SO3)(SO4)", "space_group": "Cm", "property": "lattice thermal conductivity", "of": {"temperature_K": 300}, "method": {"name": "the phonons' Boltzmann equation with three-phonon, four-phonon and isotope scattering, and wave-like tunnelling between branches, on forces from r²SCAN", "program": "The DFT code, and phono3py 4.13, with our own scripts for the force constants, the four-phonon rates and the isotopes' scattering", "known_error": "In our test of r²SCAN near 300 K on 44 crystals that are bonded in three dimensions, it lay typically 13% above single crystals' measured values and 50% above polycrystals', and one in ten was off by a factor of 2. Our first tests had four-phonon rates from the quartic constants alone. With this record's method, on r²SCAN's or r²SCAN+rVV10's forces from the DFT code, 68 crystals' conductivities near 300 K lay a median of 12% above their measured values, and missed them by a factor of 1.3 on average. Most of those have no molecular ion."}, "notes": ["The crystal is taken as perfectly ordered, and any mixing of its elements on one kind of site, as in a solid solution, would usually lower the conductivity, and greatly if their masses differ widely.", "The conductivity is a mean over directions, for the perfect lattice as it is at 0 K, whether or not that survives to this temperature.", "The force constants were fitted to the forces in 142 randomly displaced supercells, with Born charges found by perturbation theory with r²SCAN.", "The strongest bonds set the cubic forces' share, which says little of a loosely held atom.", "The carriers' medians are weighted by the heat that each mode carries, and that of the free path needn't be the product of the other two. These medians follow whichever modes still carry the heat, so more scattering can raise them.", "Branches are counted from the lowest at each wavevector.", "The phonons' mesh has 770 wavevectors, and a listed mode's share of the heat is that of all its equivalent wavevectors together. The modes nearest Γ also stand for the longer waves that the mesh misses, so their shares, and those of the lowest frequencies, depend on the mesh.", "Tunnelling between branches is in the conductivity, and is left out of the shares of the heat and of the medians.", "Wavevectors q are in the reciprocal axes of the conventional cell.", "The remaining notes are on the crystal's structure and ground state.", "The gap in r²SCAN is typically 20 to 30% too narrow, by our tests."], "structure": {"cell": {"a": 8.354, "b": 8.654, "c": 4.893, "beta": 111.24}, "sites": [["Sr", "4b", 0, 0.2286, 0], ["S", "2a", 0.2499, 0, 0.6167], ["S", "2a", 0.7433, 0, 0.3843], ["O", "2a", 0.1758, 0, 0.2929], ["O", "2a", 0.4406, 0, 0.7246], ["O", "2a", 0.8534, 0, 0.7093], ["O", "4b", 0.1959, 0.1425, 0.728], ["O", "4b", 0.3, 0.3567, 0.2588]], "relaxed_in": "r²SCAN", "starting_structure": "a calculated one from the Alexandria database"}, "values": {"conductivity_W_per_m_K": 2.3, "conductivity_by_axis_W_per_m_K": {"a": 1.9, "b": 2.0, "c": 2.6}, "principal_conductivities_W_per_m_K": [1.9, 2.0, 3.0], "isotopically_pure_conductivity_W_per_m_K": 2.3, "conductivity_in_100_nm_grains_W_per_m_K": 1.8, "conductivity_by_axis_within_one_100_nm_grain_W_per_m_K": {"a": 1.6, "b": 1.7, "c": 2.1}, "frequency_below_which_heat_is_carried_in_100_nm_grains_cm-1": {"50%": 52, "90%": 134}, "percent_of_heat_by_the_lowest_three_branches_in_100_nm_grains": 75, "lattice_thermal_diffusivity_mm2_per_s": 1.2, "isochoric_heat_capacity_MJ_per_m3_K": 1.93, "heat_carriers": {"median_free_path_nm": null, "median_speed_km_per_s": 2.5, "median_lifetime_ps": null, "percent_of_heat_capacity_that_carries_half_the_heat": null}, "frequency_below_which_heat_is_carried_cm-1": {"50%": 47, "90%": 121}, "percent_of_heat_by_frequency_cm-1": {"0 to 20": 11, "20 to 40": 29, "40 to 60": 25, "60 to 80": 13, "80 to 100": 8, "100 to 120": 4, "120 to 140": 3, "140 to 160": 2, "160 to 180": 1, "over 180": 4}, "percent_of_heat_by_branch": {"1": 31, "2": 28, "3": 21, "4": 6, "5": 2, "6": 2, "7 to 33": 9}, "modes_that_carry_the_most_heat": [{"branch": 1, "at": "q = (1/7, 0, −1/11)", "equivalent_wavevectors": 2, "frequency_cm-1": 7, "speed_km_per_s": 3.3, "lifetime_ps": null, "percent_of_heat": null}, {"branch": 3, "at": "q = (1/7, 0, 0)", "equivalent_wavevectors": 2, "frequency_cm-1": 27, "speed_km_per_s": 4.5, "lifetime_ps": null, "percent_of_heat": null}, {"branch": 2, "at": "q = (1/7, 1/5, 0)", "equivalent_wavevectors": 4, "frequency_cm-1": 24, "speed_km_per_s": 2.8, "lifetime_ps": null, "percent_of_heat": null}, {"branch": 3, "at": "q = (1/7, 1/5, −1/11)", "equivalent_wavevectors": 4, "frequency_cm-1": 40, "speed_km_per_s": 4.6, "lifetime_ps": null, "percent_of_heat": null}, {"branch": 1, "at": "q = (1/7, 1/5, 0)", "equivalent_wavevectors": 4, "frequency_cm-1": 21, "speed_km_per_s": 2.7, "lifetime_ps": null, "percent_of_heat": null}, {"branch": 2, "at": "q = (0, 1/5, 1/11)", "equivalent_wavevectors": 4, "frequency_cm-1": 24, "speed_km_per_s": 2.4, "lifetime_ps": null, "percent_of_heat": null}, {"branch": 3, "at": "q = (0, 0, 1/11)", "equivalent_wavevectors": 2, "frequency_cm-1": 30, "speed_km_per_s": 4.5, "lifetime_ps": null, "percent_of_heat": null}, {"branch": 1, "at": "q = (1/7, 0, 0)", "equivalent_wavevectors": 2, "frequency_cm-1": 15, "speed_km_per_s": 3.5, "lifetime_ps": null, "percent_of_heat": null}], "heat_capacity_weighted_anharmonic_linewidth_percent_of_frequency": 2.9, "cubic_forces_at_classical_thermal_displacements_percent_of_harmonic": 14, "four_phonon_percent_of_heat_carrying_phonons_scattering": 8, "tunnelling_percent_of_conductivity": 9}, "ground_state": {"method": "r²SCAN", "program": "dft", "energy_above_hull_meV_per_atom": 89, "magnetic_order": "none"}, "notes_on_the_results": {"notes": ["The isotopes' scattering is by Tamura's formula, with each atom's density of modes from our own sum over 30,303 wavevectors, in place of phono3py's widths.", "The four-phonon rates are our own sum of the golden rule. Beside the quartic constants, their amplitude has the cubic ones in second order, which cancel much of the quartic term where stiff bonds swing.", "Resonances, which the three-phonon rates already count, are subtracted from the four-phonon ones, and a rate that then falls below zero is set to zero.", "The direction of the lowest principal value lies 17° from a.", "In a piezoelectric crystal single modes' lifetimes are sensitive to the dynamical quadrupoles, which are left out. So the listed modes have no lifetimes or shares of the heat, and only the speed is given for the carriers.", "The conductivity would be 8% higher without four-phonon scattering, and 1% lower in the relaxation-time approximation.", "Our own correction for the longest sound waves, which phono3py's mesh samples poorly, gives 12% of the conductivity.", "The grains' walls are taken to scatter every phonon. The conductivity in grains includes 0.21 W/(m K) of tunnelling, which was calculated again with the walls' scattering added to the modes' widths. The values by axis within one grain include tunnelling.", "Tunnelling isn't calculated again for the mean values without four-phonon scattering and with one isotope of each element, but is held at 0.20 W/(m K).", "By the fitted force constants, the lowest optical mode at Γ is 71 cm⁻¹, with 87% of its kinetic energy on Sr and 12% on O; and the lowest mode of the waves that double the cell, at q = (1, 0, 1/2), is 45 cm⁻¹, with 74% of its kinetic energy on Sr and 22% on O. A mode can be low because its atoms are heavy, so these shares needn't show which atom is held most loosely.", "A separate calculation of its harmonic spectrum, by frozen waves, found no imaginary mode at its own wavevectors."]}, "run_times": {"this_property": ["Drawing of randomly displaced supercells: 2 s on 4 vCPUs (AMD EPYC).", "r²SCAN single point, 110 runs: from 7 s (33 atoms, 4 k-points) to 30 s (33 atoms, 12 k-points) on 4 vCPUs (Intel Xeon), summing to 30 min.", "r²SCAN single point, 36 runs (55 atoms): from 4 s to 17 s (both of those: 6 k-points) on 16 vCPUs, summing to 4.9 min.", "r²SCAN DFPT permittivity and Born charges with their ground state (11 atoms, 60 k-points, further k-points of its own for the field's response): 17 s on 16 vCPUs (Intel Xeon).", "phono3py and our own script, phonon Boltzmann transport with three-phonon scattering and randomly sampled four-phonon processes, after a fit of force constants to given forces (11 atoms, 770 three-phonon q-points): 11 min on 16 vCPUs (Intel Xeon).", "Together these used 6.4 vCPU-hours."]}}